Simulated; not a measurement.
{"formula": "Ra2CmRuO6", "space_group": "Fm-3m", "property": "refractive index and optical absorption", "method": {"name": "r²SCAN by independent particles, moved to HSE06's gap, without excitons, local fields, phonons or spin–orbit coupling", "program": "dft", "known_error": "In our test on PbTe, whose gap spin–orbit coupling nearly closes, this method falsely made it a solar cell of 28% efficiency."}, "notes": ["Spin–orbit coupling, which is left out, may change the gap and this spectrum.", "The onsets share the error of HSE06's gap. We have no test on such magnets, and in our tests on four magnetic dioxides of actinides HSE06 missed the measured gap by 0.3 eV on average.", "The remaining notes are on the crystal's structure and ground state.", "Nearly all the compounds of Cm and Ra from which the hull is built are copies of like elements' compounds, so a missing competing phase is likelier than usual.", "The ground state's two gaps alone don't show whether spin–orbit coupling has inverted the bands.", "With spin–orbit coupling a gap in r²SCAN is usually too narrow, unless the bands are inverted, so it needn't be nearer the real one than the gap without.", "The magnetic orders were compared without spin–orbit coupling, which is strong on Ru, and can change which is lowest.", "r²SCAN can choose the wrong magnetic order, or give one to a crystal that really has none."], "caution": "Some of these results are doubtful; see the notes after them.", "values": {"refractive_index_at_long_wavelengths": 2.51, "electronic_permittivity": 6.3, "refractive_index_at_589_nm": 2.65, "abbe_number": null, "onset_of_direct_absorption_at_1_per_μm_eV": 1.79, "onset_above_band_gap_eV": 0.19, "onset_of_direct_absorption_at_10_per_μm_eV": 1.87, "direct_absorption_at_589_nm_per_μm": 17, "efficiency_of_an_ideal_solar_cell_0.5_μm_thick_by_direct_absorption_percent": 23.7}, "structure": {"cell": {"a": 8.534}, "sites": [["Ra", "8c", 0.25, 0.25, 0.25], ["Cm", "4a", 0, 0, 0], ["Ru", "4b", 0.5, 0.5, 0.5], ["O", "24e", 0.2689, 0, 0]], "relaxed_in": "r²SCAN", "starting_structure": "a guess, made by putting other elements into another crystal's structure, with its cell estimated from like compounds, by learned potentials and a fit to DFT's volumes"}, "ground_state": {"method": "r²SCAN", "program": "dft", "energy_above_hull_meV_per_atom": 0, "magnetic_order": "ferrimagnetic"}, "notes_on_the_results": {"notes": ["Spin–orbit coupling takes much of r²SCAN's gap, so this spectrum, which lacks it, may be far from the real one.", "Every transition is moved up by 1.13 eV, which makes the least direct gap 1.79 eV, as in HSE06. The band gap in HSE06 is 1.59 eV, and without phonons nothing is absorbed between the two.", "The transition across r²SCAN's least direct gap, at X, is weak: its Kane energy 2|p|²/m is 0.89 eV, as a mean over polarisations. That is summed over the 2 transitions within about 0.03 eV of the lowest. The first transition at that point whose mean Kane energy is 1 eV or more lies 1.81 eV higher. But absorption is strong just above that gap, so the transition across the least direct gap doesn't describe the edge.", "Up to 9 eV, the mean ε₂, smoothed by 0.1 eV, has 6 peaks, of which the lowest in energy and the most prominent are 4.0 at 2.1 eV, 3.7 at 3.1 eV, 4.0 at 5.4 eV and 4.6 at 6.1 eV.", "Light of 589 nm lies above the direct gap, so the index there is the real part of a complex one, which we haven't tested and which can change fast with the wavelength. The index doesn't rise from 656 nm to 486, where it is 3.12 and 2.55, so it has no Abbe number.", "Sunlight (AM1.5G) offers 25.7 mA/cm² above the band gap of 1.59 eV, of which a film 500 nm thick on a mirror, with no reflection at its front, absorbs 20.0 by direct transitions. With only the radiative loss of a perfect absorber with that gap, a film's efficiency would be 23.7%. That is as uncertain as the absorption near the edge.", "The shift exceeds the gap that it corrects, so the strength of the absorption near the edge is uncertain. Where that absorption is strong, the index is uncertain too, even at long wavelengths. In a magnet one shift for all transitions is crude, and those within an ion's own shell, which colour many such crystals, are missing. With Cm, spin–orbit coupling could lower the edge by anything from almost nothing to about 1.2 eV, and no value from this spectrum is corrected for that. If p, d or f levels of Cm form a band edge, spin–orbit coupling mixes them, which can brighten a weak or forbidden transition, though not one that parity forbids. r²SCAN misplaces the f levels of Cm, so the transitions from or to them are unreliable.", "HSE06 can hold up moments and open a false gap in a compound of a 4d or 5d metal that is really a metal, as many ruthenates and molybdates are.", "The remaining notes are on the crystal's structure and ground state.", "Without a U, the gap in r²SCAN of a compound with moments on an open d shell can be several times too narrow."]}, "run_times": {"this_property": ["HSE06 single point (10 atoms, 4×4×4 k-mesh, spin-polarised): 25 s on 16 vCPUs (AMD EPYC).", "r²SCAN single point with independent-particle optics, 2 runs (10 atoms, 6×6×6 k-mesh, spin-polarised): 61 s (1 k-point for the optics, 41 empty bands) and 5.2 min (60 empty bands, k·p interpolation between the k-points) on 4 vCPUs (Intel Xeon).", "Together these used 31 vCPU-minutes."]}}